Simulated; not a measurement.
{"formula": "NiPtIrO6", "space_group": "P-31c", "property": "magnetic ground state among collinear orders", "method": {"name": "r²SCAN+U (U = 2.4 eV on Ni)", "program": "dft", "known_error": "On oxides and halides with a U in our tests, it told rightly whether a magnet has a net moment or is an antiferromagnet in 158 of 184, missed measured ordered moments by 0.3 μB on average, and gave an order to 10 of 11 that really have none. Its competing phases and elements may have used any of our builds. Put on one zero, their energies agreed within 0.13 meV per atom in nine of ten, but about one magnetic run in fifty ended in another state."}, "notes": ["The moments are spins alone, and a site's is that within a sphere whose radius is about 0.4 of its atom's shortest bond. That holds only a third to three quarters of a 4d or 5d ion's spin.", "The values with spin–orbit coupling rest on a further run, with no atom moved and the spins started along c. All the others leave it out.", "The magnetic orders were compared without spin–orbit coupling, which is strong on Ir, and can change which is lowest."], "caution": "Some of these results are doubtful; see the notes after them.", "values": {"magnetic_order": "ferrimagnetic", "kind_of_order_is_decided_in_this_method": false, "net_moment_μB_per_formula_unit": 1.0, "magnetisation_T": 0.12, "site_moments_μB": {"Ni": -1.65, "Pt": 0.12, "Ir": 0.94, "O": 0.18}, "spin_polarisation_at_fermi_level_percent": -92, "whole_band_gap_of_the_insulating_spin_eV": 2.34, "with_spin_orbit": {"sizes_of_spin_moments_μB": {"Ni": 1.65, "Ir": 0.85, "O": 0.17}, "net_spin_moment_μB_per_formula_unit": 0.74}, "without_it_on_the_same_k_points": {"sizes_of_spin_moments_μB": {"Ni": 1.65, "Ir": 0.94, "O": 0.18}, "net_spin_moment_μB_per_formula_unit": 1.0}, "list_of_orders": [{"order": "the ground state's order (spins opposed in all of the Ir–Ni pairs at 3.65 Å, none of the Ni–Ni pairs at 5.10 Å and none of the Ir–Ir pairs at 5.22 Å)", "energy_meV_per_magnetic_atom": -27}, {"order": "spins opposed in 2/3 of the Ir–Ni pairs at 3.65 Å, 2/3 of the Ni–Ni pairs at 5.10 Å and 2/3 of the Ir–Ir pairs at 5.22 Å", "energy_meV_per_magnetic_atom": -23}, {"order": "spins opposed in half of the Ir–Ni pairs at 3.65 Å, 2/3 of the Ni–Ni pairs at 5.10 Å and 1/3 of the Ir–Ir pairs at 5.22 Å", "energy_meV_per_magnetic_atom": -18.4}, {"order": "parallel spins", "energy_meV_per_magnetic_atom": 0}]}, "structure": {"cell": {"a": 5.092, "c": 8.625}, "sites": [["Ni", "2b", 0, 0, 0], ["Pt", "2c", "1/3", "2/3", 0.25], ["Ir", "2d", "2/3", "1/3", 0.25], ["O", "12i", 0.008, 0.3525, 0.6277]], "relaxed_in": "r²SCAN+U (U = 2.4 eV on Ni)", "starting_structure": "a calculated one from the Alexandria database"}, "ground_state": {"method": "r²SCAN+U", "program": "dft", "energy_above_hull_meV_per_atom": 91}, "notes_on_the_results": {"notes": ["By their coarse meshes of k-points, the list's energies can be several meV off.", "The polarisation is averaged over about 0.1 eV, and is negative since it favours the minority spin.", "The magnetic order is undecided, since the lowest states are too close to rank with confidence. One of them has opposed spins and no net moment, and the values are for another. Spins are opposed in all of the Ir–Ni pairs at 3.65 Å and in none of the Ni–Ni pairs at 4.31 Å.", "This is the lowest state found from 24 collinear starts. The list's distances and energies, per Ni or Ir atom, are from rougher runs with fewer k-points, on the structure relaxed from parallel spins. With the two compared states relaxed and with the full k-points, this state lies 32 meV per Ni or Ir atom below parallel spins. The gap depends on the order: in r²SCAN+U and on the same k-points, another state, with opposed spins and no net moment, has a gap of 0.28 eV. The list leaves out further states, from −14.1 up.", "The Ni and Ir ions lie on a symmetry axis and, by a rough count from the net moment, may have their d level partly filled, and no run started from a Jahn–Teller distortion that alternates from ion to ion. So r²SCAN+U could have missed a gap that needs such a distortion, or an order of the orbitals or charges.", "The electrons with a U may settle in several states, and this is the lowest that a search found in this cell.", "It is a half-metal, with its gap in the majority spin. The polarisation's average reaches an edge of that gap, so the polarisation isn't a half-metal's 100% in the other spin, and the crystal may only be near one.", "The crystal comes out as a metal with its U, which suits insulators: a U favours moments, and an order of charges or orbitals that would open a gap can be missed.", "Spin–orbit coupling takes the ground state's density of states at the Fermi level from 0.13 to 0.25 per eV per atom."]}}